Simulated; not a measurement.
{"step": "Si3H8* + Br* → SiH3SiH2SiH2* + HBr*", "covered_by": "Br*, 8 in the cell, or 6.4 a nm²", "face": "tetragonal WSi₂(112)", "about": "Part of a network of reactions for the thermal atomic layer deposition of WSi2 on itself. The slab was cut from the crystal at rev-vdW-DF2's lattice (a = 3.226, c = 7.858 Å), and is 8.4 Å thick, with its lowest 57% of atoms held and Si outermost. In rev-vdW-DF2 it had the lowest surface energy of 19 endings of 9 low-index faces that aren't polar, each in its smallest cell, at chemical potentials midway between those of the film's equilibria with its two neighbouring solids. In rev-vdW-DF2's tests of this slab with Cl, CO and an adatom, a finer k-mesh than the energies' moved an energy of adsorption by up to 0.005 eV (0.3%), a wider cell (where the site was the same) by 0.04 eV (2.4%), and more held layers by 0.09 eV (5.5%), where the percentages are of those energies' mean size. Its outer atoms shift off their symmetric places, in patterns that lie within 0.02 eV a cell of one another. The film is taken to be this form of the crystal, though it may grow in another, or be amorphous.", "method": "Plane-wave PAW DFT in our DFT code. rev-vdW-DF2 made the structures and vibrations, from starts that learned potentials proposed, and r²SCAN+rVV10, optB88-vdW and RPBE are single points on those structures. optB88-vdW is close kin to rev-vdW-DF2, so their agreement shows little. RPBE has no dispersion, so it binds large fragments too weakly, to the slab and to each other. A star marks what is adsorbed. Energies are electronic, with no zero-point energy unless they say so. PET-MAD ran with D3 dispersion. The slab is W24Si60, with its lowest 48 atoms held, in a cell of 1.24 nm² by 27.5 Å, with a dipole correction. Its k-mesh is 2×2 shifted for structures and 3×3 for energies, which are extrapolated from a Gaussian smearing of 0.2 eV. Each energy had a search for lower electronic states. rev-vdW-DF2's also tested for a magnet, and the other methods have spin only where it found one. In a bond or a structure the slab's atoms are marked (s) and the layer's (l), and z is from the slab's highest atom under the layer alone. Atoms count as bonded within 1.22 times the sum of their covalent radii plus 0.1 Å, and hollows of different stacking aren't told apart. Wavenumbers are with the slab held still, so by the reduced mass the stretch of a bond to one of its atoms is too low, by up to about half where that atom is much the lighter. The layer is held still too, so the stretch of a heavy atom's bond to one of its light atoms can be several times too low. The layer's copies are spectators, and whatever the equation names is added to them. Every structure has that same count, which stay whole on the slab but are arranged anew, and its energy is taken against the layer alone, as its own search arranged it, which needn't be the lowest way. What is added can squeeze the spectators into the rest of a small cell, which can cost more than on a wide face at this coverage. Only a metal atom that is added, bare or in a complex, may bond to spectators, and not if one of its ligands is their like. Any other bond to one counts as another species, and so as another step. Whether such a layer would form, or last at a process's temperature, isn't tested here. Each reactant and product is at its lowest found, in a cell of its own with the whole layer. But Si3H8* was sought by landing the free molecule, so a lower form may lie behind a barrier. A path may pass through such a form, and the values still count from the given one.", "the_layer_alone_in_rev-vdW-DF2": {"copies_by_their_bonds": {"Br to 1 Si": 6, "Br to 1 Si and 1 W": 2}, "it_rebuilds_the_face": "It moves atoms of the slab by up to about 0.9 Å."}, "search": "The learned potential PET-MAD began 18 scans and 40 guesses with the bonds half made, tried tops in 112 further arrangements of the spectators, and refined the lowest. DFT tried 3 of its lowest paths, and a lower one may exist. Moves between sites, of the spectators too, are taken to be faster than the step.", "known_errors": ["Against 15 barriers of small molecules on Ru, Rh, Ir and NiAl, derived from measurements (three are those of functionals that match molecular beams, one of them RPBE), the mean absolute error was 0.41 eV (46% of the mean size) in rev-vdW-DF2, 0.50 (55%) in r²SCAN+rVV10, 0.35 (39%) in optB88-vdW and 0.16 (18%) in RPBE. On average rev-vdW-DF2 put the 7 from the gas 0.56 eV (77%) too low, the 5 splittings on the surface 0.29 eV (31%) too low and the 3 recombinations 0.28 eV (22%) too high. In rev-vdW-DF2, 29 differences between them of over 0.2 eV (0.87 on average) were 58% off, and 86% had the right sign. So rev-vdW-DF2 missed our pass mark (0.2 eV and 25%, with differences under 50% off and 85% right in sign). RPBE met it. Trends between faces are barely tested. No measured case had a halogen, a precursor or a large ligand, or was on Mo or a silicide.", "That check is of clean faces. Among spectators only two values were checked, water's binding among O on Ru and CO's barrier to burning among O on Rh (with 0.44 of a layer, against the measured 0.5), and the mean absolute error was 0.18 eV (20% of the mean size) in rev-vdW-DF2, 0.33 (37%) in r²SCAN+rVV10, 0.18 (21%) in optB88-vdW and 0.27 (30%) in RPBE. These are too few for a pass.", "A lower arrangement may exist. A fragment that is no step's reactant has seldom had such a start.", "Of 161 random states and tops on covered faces, a search twice as long from another seed found one lower by over 0.1 eV for 29 (18%), by 1.12 eV at most, and only a higher one for 25. It found one for 1 of the 2 that had none.", "In 14 random cases with no spin in the narrower cells, VASP's r²SCAN+rVV10 gave the saddles' heights over their two ends within 0.008 eV of this program's on average (1.0% of their mean size), and 0.04 eV at worst."], "outcome": "The top is a saddle that was converged on DFT's forces, with a negative curvature along its mode. DFT relaxations from its two sides gave the structures before and after it. Those could stop at 0.05 eV/Å, so either may be a shelf and no true minimum.", "top_above_the_reactants_eV": {"covered": {"rev-vdW-DF2": 2.25, "r²SCAN+rVV10": 2.49, "optB88-vdW": 2.35, "RPBE": 2.96, "range": "0.71 eV, 28% of their mean size (0.24 eV without RPBE)"}, "clean": {"rev-vdW-DF2": 1.3, "r²SCAN+rVV10": 1.36, "optB88-vdW": 1.39, "RPBE": 1.56}}, "top_above_the_products_eV": {"covered": {"r²SCAN+rVV10": 1.08, "optB88-vdW": 0.8, "RPBE": 1.39}, "clean": {"rev-vdW-DF2": 0.68, "r²SCAN+rVV10": 0.71, "optB88-vdW": 0.72, "RPBE": 0.91}}, "reaction_energy_eV": {"covered": {"r²SCAN+rVV10": 1.4, "optB88-vdW": 1.55, "RPBE": 1.57, "signs": "agree"}, "clean": {"rev-vdW-DF2": 0.61, "r²SCAN+rVV10": 0.65, "optB88-vdW": 0.67, "RPBE": 0.65}}, "rise_of_the_top_from_the_clean_face_eV": {"rev-vdW-DF2": 1.69, "r²SCAN+rVV10": 1.88, "optB88-vdW": 1.58, "RPBE": 2.57, "range": "0.99 eV, 51% of their mean size (0.30 eV without RPBE)", "signs": "agree"}, "rates": {"about": "By transition-state theory, at kT/h over the highest in free energy of the top and the two sides, with no tunnelling, diffusion or count of equivalent paths. Where two fragments meet, a constant is per site, and is to be multiplied by both coverages. The adsorbate's atoms vibrate harmonically on a rigid slab, with imaginary modes and those under 50 cm⁻¹ raised to that, which understates the entropy of what is loosely bound. They leave out the layer's own vibrations and the entropy of its arrangements.", "°C": [200, 300, 400], "forward": {"rev-vdW-DF2_zero_point_change_to_the_top_eV": -0.08, "rev-vdW-DF2_prefactor_over_the_top_at_300_°C_per_s": "2.1e+11", "log10_rate_constant_per_s": {"rev-vdW-DF2": [-11.8, -7.7, -4.9], "r²SCAN+rVV10": [-14.4, -9.9, -6.7], "optB88-vdW": [-12.9, -8.7, -5.7], "RPBE": [-19.4, -14.0, -10.2], "range": [7.6, 6.3, 5.3], "range_without_RPBE": [2.6, 2.2, 1.8]}}, "backward": {"rev-vdW-DF2_zero_point_change_to_the_top_eV": -0.05, "rev-vdW-DF2_prefactor_over_the_top_at_300_°C_per_s": "6.8e+11", "log10_rate_constant_per_s": {"rev-vdW-DF2": [3.1, 4.6, 5.7], "r²SCAN+rVV10": [0.8, 2.7, 4.1], "optB88-vdW": [3.9, 5.3, 6.3], "RPBE": [-2.4, 0.1, 1.8], "range": [6.3, 5.2, 4.5], "range_without_RPBE": [3.1, 2.6, 2.2]}}}, "in_rev-vdW-DF2": {"apart": {"Si3H8*": "it lies clear of the slab", "Br*": "Br to 1 Si", "HBr*": "it lies clear of the slab", "SiH3SiH2SiH2*": "Si to 1 Si and 1 W; H to 1 Si"}, "along_the_path": {"before": {"eV_against_the_top_on_the_structures_mesh": -0.45, "parting_Si1–H3_Å": 1.57, "forming_H3–Br12_Å": 2.64, "bonded": "H to 1 Si; Br to 1 Si"}, "top": {"eV_against_the_top_on_the_structures_mesh": 0.0, "parting_Si1–H3_Å": 1.8, "forming_H3–Br12_Å": 1.77, "bonded": "Si to 1 Si; Br to 1 Si"}, "after": {"eV_against_the_top_on_the_structures_mesh": -0.86, "parting_Si1–H3_Å": 5.95, "forming_H3–Br12_Å": 1.44, "bonded": "Si to 1 Si"}}, "at_the_top": {"bonds_to_the_slab_Å": {"Si1–Si(s)": [2.54], "Br12–Si(s)": [2.9]}, "own_bonds_Å": {"Si1–H2": 1.49, "Si1–H3": 1.8, "Si1–H4": 1.49, "Si1–Si5": 2.36, "Si5–H6": 1.5, "Si5–H7": 1.5, "Si5–Si8": 2.35, "Si8–H9": 1.49, "Si8–H10": 1.49, "Si8–H11": 1.5, "H3–Br12": 1.77}, "bader_charge_e": -0.18, "bader_charges_e": {"Si5": 1.32, "Si8": 2.06, "Br12": -0.37}, "work_function_eV": {"the_layer_alone": 5.37, "with_it": 5.21}, "wavenumbers_cm-1": "562i 41 51 67 71 79 91 108 147 185 241 283 358 381 422 455 498 511 579 640 658 683 702 838 849 894 903 916 990 2120 2131 2137 2138 2159 2163 2203", "to_the_nearest_spectators_Å": ["H2–Br(l) 2.79", "Br12–Br(l) 3.33", "Br12–Br(l) 3.46"], "structure_Å": "Si1 0.00 0.00 2.21; H2 1.36 0.09 1.61; H3 -1.58 0.69 1.68; H4 -0.44 -1.42 2.30; Si5 -0.12 1.12 4.28; H6 -0.90 0.20 5.18; H7 1.28 1.18 4.79; Si8 -1.11 3.25 4.18; H9 -1.32 3.64 2.76; H10 -2.42 3.23 4.90; H11 -0.21 4.24 4.84; Br12 -3.21 1.01 2.29; Si(s) -0.73 0.66 -0.14; Si(s) -3.21 1.29 -0.60; Br(l) 3.87 0.50 2.78; Br(l) -6.27 1.32 1.00; Br(l) -4.25 4.31 2.16"}}, "notes_on_the_results": {"doubts": ["Si3H8*, with the layer, moves an atom of the slab by about 0.97 Å, so it doesn't simply lie on the face as that was cut.", "Br*, with the layer, moves an atom of the slab by about 1.52 Å, so it doesn't simply lie on the face as that was cut.", "HBr*, with the layer, moves an atom of the slab by about 0.95 Å, so it doesn't simply lie on the face as that was cut.", "SiH3SiH2SiH2*, with the layer, moves an atom of the slab by about 1.56 Å, so it doesn't simply lie on the face as that was cut.", "The top, with the layer, moves an atom of the slab by about 1.61 Å, so it doesn't simply lie on the face as that was cut."]}, "run_times": ["a search for a fragment's layers with the learned potential PET-MAD (100 atoms): 1,198 s on 16 vCPUs (AMD EPYC).", "anneals by molecular dynamics, and relaxations with a learned potential, and not DFT (92 atoms): 98 s on one shared H100.", "relaxations with a learned potential, and not DFT (92 atoms): 2 s on one shared H100.", "rev-vdW-DF2 relaxation of a slab in our DFT code, 5 runs (92 atoms): 66 to 124 s each on 16 vCPUs (AMD EPYC).", "rev-vdW-DF2 single point on a slab in our DFT code, with a search for lower electronic states, 4 runs (92 to 104 atoms): 29 to 418 s each on 16 vCPUs (AMD EPYC, Intel Xeon).", "a search for a fragment's poses with the learned potential PET-MAD (95 atoms): 637 s on 16 vCPUs (AMD EPYC).", "a search for a step's saddles with the learned potential PET-MAD, 2 runs (96 to 104 atoms): 1,923 to 2,795 s each on 16 vCPUs (AMD EPYC, Intel Xeon).", "a search for a fragment's poses among spectators with the learned potential PET-MAD (103 atoms): 556 s on 16 vCPUs (AMD EPYC).", "rev-vdW-DF2 search for a saddle and its ends in our DFT code, with the learned potential PET-MAD choosing the steps (104 atoms): 2,152 s on 16 vCPUs (Intel Xeon).", "r²SCAN+rVV10 single point on a slab in our DFT code, with a search for lower electronic states, 2 runs (92 to 104 atoms): 120 to 214 s each on 16 vCPUs (AMD EPYC, Intel Xeon).", "optB88-vdW single point on a slab in our DFT code, with a search for lower electronic states, 2 runs (92 to 104 atoms): 75 to 133 s each on 16 vCPUs (Intel Xeon).", "RPBE single point on a slab in our DFT code, with a search for lower electronic states, 2 runs (92 to 104 atoms): 48 to 134 s each on 16 vCPUs (Intel Xeon).", "rev-vdW-DF2 force constants of an adsorbate by finite differences in our DFT code, 2 runs (104 atoms): 477 to 935 s each on 16 vCPUs (AMD EPYC, Intel Xeon)."]}